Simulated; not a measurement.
{"step": "Si2H6* + F* → SiH3SiH2* + HF*", "covered_by": "F*, 18 in the cell, or 14.5 a nm²", "face": "tetragonal WSi₂(112)", "about": "Part of a network of reactions for the thermal atomic layer deposition of WSi2 on itself. The slab was cut from the crystal at rev-vdW-DF2's lattice (a = 3.226, c = 7.858 Å), and is 8.4 Å thick, with its lowest 57% of atoms held and Si outermost. In rev-vdW-DF2 it had the lowest surface energy of 19 endings of 9 low-index faces that aren't polar, each in its smallest cell, at chemical potentials midway between those of the film's equilibria with its two neighbouring solids. In rev-vdW-DF2's tests of this slab with Cl, CO and an adatom, a finer k-mesh than the energies' moved an energy of adsorption by up to 0.005 eV (0.3%), a wider cell (where the site was the same) by 0.04 eV (2.4%), and more held layers by 0.09 eV (5.5%), where the percentages are of those energies' mean size. Its outer atoms shift off their symmetric places, in patterns that lie within 0.02 eV a cell of one another. The film is taken to be this form of the crystal, though it may grow in another, or be amorphous.", "method": "Plane-wave PAW DFT in our DFT code. rev-vdW-DF2 made the structures and vibrations, from starts that learned potentials proposed, and r²SCAN+rVV10, optB88-vdW and RPBE are single points on those structures. optB88-vdW is close kin to rev-vdW-DF2, so their agreement shows little. RPBE has no dispersion, so it binds large fragments too weakly, to the slab and to each other. A star marks what is adsorbed. Energies are electronic, with no zero-point energy unless they say so. PET-MAD ran with D3 dispersion. The slab is W24Si60, with its lowest 48 atoms held, in a cell of 1.24 nm² by 27.5 Å, with a dipole correction. Its k-mesh is 2×2 shifted for structures and 3×3 for energies, which are extrapolated from a Gaussian smearing of 0.2 eV. Each energy had a search for lower electronic states. rev-vdW-DF2's also tested for a magnet, and the other methods have spin only where it found one. In a bond or a structure the slab's atoms are marked (s) and the layer's (l), and z is from the slab's highest atom under the layer alone. Atoms count as bonded within 1.22 times the sum of their covalent radii plus 0.1 Å, and hollows of different stacking aren't told apart. Wavenumbers are with the slab held still, so by the reduced mass the stretch of a bond to one of its atoms is too low, by up to about half where that atom is much the lighter. The layer is held still too, so the stretch of a heavy atom's bond to one of its light atoms can be several times too low. The layer's copies are spectators, and whatever the equation names is added to them. Every structure has that same count, which stay whole on the slab but are arranged anew, and its energy is taken against the layer alone, as its own search arranged it, which needn't be the lowest way. What is added can squeeze the spectators into the rest of a small cell, which can cost more than on a wide face at this coverage. Only a metal atom that is added, bare or in a complex, may bond to spectators, and not if one of its ligands is their like. Any other bond to one counts as another species, and so as another step. Whether such a layer would form, or last at a process's temperature, isn't tested here. Each reactant and product is at its lowest found, in a cell of its own with the whole layer. But Si2H6* was sought by landing the free molecule, so a lower form may lie behind a barrier. A path may pass through such a form, and the values still count from the given one.", "the_layer_alone_in_rev-vdW-DF2": {"copies_by_their_bonds": {"F to 1 Si": 12, "F to 1 Si and 1 W": 4, "F to 2 Si": 2}, "it_rebuilds_the_face": "It moves atoms of the slab by up to about 1.5 Å."}, "search": "The learned potential PET-MAD began 18 scans and 40 guesses with the bonds half made, tried tops in 96 further arrangements of the spectators, and refined the lowest. DFT tried 1 of its lowest paths, and a lower one may exist. Moves between sites, of the spectators too, are taken to be faster than the step.", "known_errors": ["Against 15 barriers of small molecules on Ru, Rh, Ir and NiAl, derived from measurements (three are those of functionals that match molecular beams, one of them RPBE), the mean absolute error was 0.41 eV (46% of the mean size) in rev-vdW-DF2, 0.50 (55%) in r²SCAN+rVV10, 0.35 (39%) in optB88-vdW and 0.16 (18%) in RPBE. On average rev-vdW-DF2 put the 7 from the gas 0.56 eV (77%) too low, the 5 splittings on the surface 0.29 eV (31%) too low and the 3 recombinations 0.28 eV (22%) too high. In rev-vdW-DF2, 29 differences between them of over 0.2 eV (0.87 on average) were 58% off, and 86% had the right sign. So rev-vdW-DF2 missed our pass mark (0.2 eV and 25%, with differences under 50% off and 85% right in sign). RPBE met it. Trends between faces are barely tested. No measured case had a halogen, a precursor or a large ligand, or was on Mo or a silicide.", "That check is of clean faces. Among spectators only two values were checked, water's binding among O on Ru and CO's barrier to burning among O on Rh (with 0.44 of a layer, against the measured 0.5), and the mean absolute error was 0.18 eV (20% of the mean size) in rev-vdW-DF2, 0.33 (37%) in r²SCAN+rVV10, 0.18 (21%) in optB88-vdW and 0.27 (30%) in RPBE. These are too few for a pass.", "A lower arrangement may exist. A fragment that is no step's reactant has seldom had such a start.", "Of 161 random states and tops on covered faces, a search twice as long from another seed found one lower by over 0.1 eV for 29 (18%), by 1.12 eV at most, and only a higher one for 25. It found one for 1 of the 2 that had none.", "In 14 random cases with no spin in the narrower cells, VASP's r²SCAN+rVV10 gave the saddles' heights over their two ends within 0.008 eV of this program's on average (1.0% of their mean size), and 0.04 eV at worst."], "outcome": "The top is a saddle that was converged on DFT's forces, with a negative curvature along its mode. DFT relaxations from its two sides gave the structures before and after it. Those could stop at 0.05 eV/Å, so either may be a shelf and no true minimum.", "top_above_the_reactants_eV": {"covered": {"r²SCAN+rVV10": 2.48, "optB88-vdW": 2.51, "RPBE": 2.72}, "clean": {"rev-vdW-DF2": 1.9, "r²SCAN+rVV10": 2.01, "optB88-vdW": 2.02, "RPBE": 2.05}}, "top_above_the_products_eV": {"covered": {"rev-vdW-DF2": 2.61, "r²SCAN+rVV10": 2.51, "optB88-vdW": 2.58, "RPBE": 2.79, "range": "0.28 eV, 11% of their mean size (0.10 eV without RPBE)"}, "clean": {"rev-vdW-DF2": 1.07, "r²SCAN+rVV10": 1.14, "optB88-vdW": 1.1, "RPBE": 1.28}}, "reaction_energy_eV": {"covered": {"r²SCAN+rVV10": -0.03, "optB88-vdW": -0.06, "RPBE": -0.07, "signs": "too near zero to tell"}, "clean": {"rev-vdW-DF2": 0.83, "r²SCAN+rVV10": 0.87, "optB88-vdW": 0.92, "RPBE": 0.77}}, "rise_of_the_top_from_the_clean_face_eV": {"rev-vdW-DF2": 1.98, "r²SCAN+rVV10": 1.8, "optB88-vdW": 1.9, "RPBE": 2.56, "range": "0.76 eV, 37% of their mean size (0.18 eV without RPBE)", "signs": "agree"}, "rates": {"about": "By transition-state theory, at kT/h over the highest in free energy of the top and the two sides, with no tunnelling, diffusion or count of equivalent paths. Where two fragments meet, a constant is per site, and is to be multiplied by both coverages. The adsorbate's atoms vibrate harmonically on a rigid slab, with imaginary modes and those under 50 cm⁻¹ raised to that, which understates the entropy of what is loosely bound. They leave out the layer's own vibrations and the entropy of its arrangements.", "°C": [200, 300, 400], "forward": {"rev-vdW-DF2_zero_point_change_to_the_top_eV": -0.09, "rev-vdW-DF2_prefactor_over_the_top_at_300_°C_per_s": "3.5e+11", "log10_rate_constant_per_s": {"rev-vdW-DF2": [-13.3, -8.9, -5.9], "r²SCAN+rVV10": [-13.8, -9.4, -6.3], "optB88-vdW": [-14.2, -9.7, -6.5], "RPBE": [-16.4, -11.5, -8.1], "range": [3.1, 2.6, 2.2], "range_without_RPBE": [0.9, 0.8, 0.6]}}, "backward": {"rev-vdW-DF2_zero_point_change_to_the_top_eV": -0.13, "rev-vdW-DF2_prefactor_over_the_top_at_300_°C_per_s": "3.6e+11", "log10_rate_constant_per_s": {"rev-vdW-DF2": [-14.8, -10.2, -7.0], "r²SCAN+rVV10": [-13.7, -9.3, -6.2], "optB88-vdW": [-14.4, -9.9, -6.8], "RPBE": [-16.7, -11.8, -8.4], "range": [3.0, 2.5, 2.2], "range_without_RPBE": [1.1, 0.9, 0.8]}}}, "in_rev-vdW-DF2": {"apart": {"Si2H6*": "it lies clear of the slab", "F*": "F to 1 Si", "HF*": "no bond to the slab", "SiH3SiH2*": "Si to 1 Si"}, "along_the_path": {"before": {"eV_against_the_top_on_the_structures_mesh": -1.83, "parting_Si1–H4_Å": 1.57, "forming_H4–F9_Å": 2.36, "bonded": "H to 1 Si; F to 2 Si"}, "top": {"eV_against_the_top_on_the_structures_mesh": 0.0, "parting_Si1–H4_Å": 1.86, "forming_H4–F9_Å": 1.17, "bonded": "Si to 1 Si; F to 1 Si"}, "after": {"eV_against_the_top_on_the_structures_mesh": -1.13, "parting_Si1–H4_Å": 2.94, "forming_H4–F9_Å": 0.95, "bonded": "Si to 1 Si"}}, "at_the_top": {"bonds_to_the_slab_Å": {"Si1–Si(s)": [2.56], "F9–Si(s)": [2.02]}, "own_bonds_Å": {"Si1–H2": 1.51, "Si1–H3": 1.49, "Si1–H4": 1.86, "Si1–Si5": 2.35, "Si5–H6": 1.49, "Si5–H7": 1.49, "Si5–H8": 1.49, "H4–F9": 1.17}, "bader_charge_e": -0.16, "bader_charges_e": {"Si1": 1.11, "H2": -0.57, "H3": -0.59, "H4": 0.33, "Si5": 2.19, "H6": -0.62, "H7": -0.63, "H8": -0.63, "F9": -0.77}, "work_function_eV": {"the_layer_alone": 6.47, "with_it": 5.66}, "wavenumbers_cm-1": "880i 50 71 111 118 167 172 245 286 338 399 434 483 540 644 665 823 844 877 911 914 1028 2059 2160 2176 2182 2200", "to_the_nearest_spectators_Å": ["F9–F(l) 2.46", "F9–F(l) 2.50", "F9–F(l) 2.55"], "structure_Å": "Si1 0.00 0.00 1.54; H2 1.19 -0.67 2.19; H3 0.23 1.47 1.64; H4 1.10 -1.02 0.44; Si5 -1.99 -0.86 2.46; H6 -1.84 -2.33 2.64; H7 -2.16 -0.18 3.78; H8 -3.15 -0.54 1.58; F9 1.70 -1.76 -0.24; Si(s) 0.05 -0.16 -1.01; Si(s) 0.35 -2.99 -1.09; F(l) 2.03 -3.50 1.46; F(l) 3.96 -2.84 -0.08; F(l) -0.24 -3.29 0.40"}}, "notes_on_the_results": {"doubts": ["Si2H6*, with the layer, moves an atom of the slab by about 1.49 Å, so it doesn't simply lie on the face as that was cut.", "F*, with the layer, moves an atom of the slab by about 1.77 Å, so it doesn't simply lie on the face as that was cut.", "HF*, with the layer, moves an atom of the slab by about 1.79 Å, so it doesn't simply lie on the face as that was cut.", "SiH3SiH2*, with the layer, moves an atom of the slab by about 1.67 Å, so it doesn't simply lie on the face as that was cut.", "The top, with the layer, moves an atom of the slab by about 1.79 Å, so it doesn't simply lie on the face as that was cut."]}, "run_times": ["a search for a fragment's layers with the learned potential PET-MAD (113 atoms): 4,293 s on 16 vCPUs (AMD EPYC).", "anneals by molecular dynamics, and relaxations with a learned potential, and not DFT (102 atoms): 101 s on one shared H100.", "relaxations with a learned potential, and not DFT (102 atoms): 2 s on one shared H100.", "rev-vdW-DF2 relaxation of a slab in our DFT code, 5 runs (102 atoms): 96 to 177 s each on 16 vCPUs (AMD EPYC).", "rev-vdW-DF2 single point on a slab in our DFT code, with a search for lower electronic states, 4 runs (102 to 111 atoms): 28 to 283 s each on 16 vCPUs (AMD EPYC).", "a search for a fragment's poses with the learned potential PET-MAD (92 atoms): 310 s on 16 vCPUs (AMD EPYC).", "a search for a step's saddles with the learned potential PET-MAD, 2 runs (93 to 111 atoms): 2,955 to 4,940 s each on 16 vCPUs (AMD EPYC, Intel Xeon).", "a search for a fragment's poses among spectators with the learned potential PET-MAD (110 atoms): 726 s on 16 vCPUs (AMD EPYC).", "rev-vdW-DF2 search for a saddle and its ends in our DFT code, with the learned potential PET-MAD choosing the steps (111 atoms): 1,224 s on 16 vCPUs (Intel Xeon).", "r²SCAN+rVV10 single point on a slab in our DFT code, with a search for lower electronic states, 2 runs (102 to 111 atoms): 134 to 199 s each on 16 vCPUs (AMD EPYC, Intel Xeon).", "optB88-vdW single point on a slab in our DFT code, with a search for lower electronic states, 2 runs (102 to 111 atoms): 49 to 65 s each on 16 vCPUs (Intel Xeon).", "RPBE single point on a slab in our DFT code, with a search for lower electronic states, 2 runs (102 to 111 atoms): 51 to 86 s each on 16 vCPUs (Intel Xeon).", "rev-vdW-DF2 force constants of an adsorbate by finite differences in our DFT code, 2 runs (111 atoms): 259 to 426 s each on 16 vCPUs (AMD EPYC)."]}